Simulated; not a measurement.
{"formula": "FrTl4F5", "space_group": "C2/m", "property": "effective masses", "method": {"name": "r²SCAN without spin–orbit coupling or phonons, as the bare bands' conductivity masses, averaged over each edge's carriers at 300 K", "program": "The DFT code and BoltzTraP2 26.3.1", "known_error": "Without spin–orbit coupling, masses in compounds of Tl, Pb, Bi, Po or At can be far off, and in our tests on two lead chalcogenides were about four times the measured ones or more."}, "notes": ["A carrier's mass is the harmonic mean over directions.", "The distance to the next band is the least at one k-point, among the states within 0.1 eV of the edge.", "Spin–orbit coupling on its heavy atoms can change the masses markedly.", "Coordinates of k are in the reciprocal axes of the conventional cell.", "The remaining notes are on the crystal's structure and ground state.", "Nearly all the compounds of Fr from which the hull is built are copies of like elements' compounds, so a missing competing phase is likelier than usual.", "Without spin–orbit coupling, the gap in r²SCAN of a halide of Tl or Pb is typically about 10% too narrow.", "With spin–orbit coupling a gap in r²SCAN is usually too narrow, so it needn't be nearer the real one than the gap without."], "caution": "Some of these results are doubtful; see the notes after them.", "structure": {"cell": {"a": 13.44, "b": 4.014, "c": 9.852, "beta": 119.2}, "sites": [["Fr", "2a", 0, 0, 0], ["Tl", "4i", 0.1934, 0, 0.7937], ["Tl", "4i", 0.3948, 0, 0.585], ["F", "2c", 0, 0, 0.5], ["F", "4i", 0.2087, 0, 0.3319], ["F", "4i", 0.3718, 0, 0.0887]], "relaxed_in": "r²SCAN", "starting_structure": "a guess, made by putting other elements into another crystal's structure, with its cell estimated from like compounds, by learned potentials and a fit to DFT's volumes"}, "values": {"electron_mass_mₑ": 0.65, "electron_masses_by_direction_mₑ": {"at 4° from a": 0.35, "along b": 0.62, "at 4° from the normal to the ab plane": 7.0}, "electron_density_of_states_mass_mₑ": 1.5, "effective_density_of_conduction_states_at_300_K_per_cm3": 4.8e+19, "conduction_bottom_at": "Γ", "distance_to_the_next_conduction_band_eV": 0.52, "hole_mass_mₑ": 1.4, "hole_masses_by_direction_mₑ": {"along b": 0.93, "at 2° from the normal to the bc plane": 1.6, "at 2° from c": 2.5}, "hole_density_of_states_mass_mₑ": 3.6, "effective_density_of_valence_states_at_300_K_per_cm3": 1.7e+20, "valence_top_at": "zone-boundary point k = (0.5, 0.5, −0.5)", "distance_to_the_next_valence_band_eV": 0.16}, "ground_state": {"method": "r²SCAN", "program": "dft", "energy_above_hull_meV_per_atom": 53, "magnetic_order": "none"}, "notes_on_the_results": {"notes": ["With spin–orbit coupling the conduction bottom is at a point near k = (0.01, 0, 0.16), so the electrons' masses may differ from these."]}, "run_times": {"this_property": ["r²SCAN single point with band energies, 3 runs (10 atoms, 48 k-points): from 17 s (bands at 1 k-point) to 48 s (bands at 69 k-points) on 4 vCPUs (Intel Xeon), summing to 90 s.", "r²SCAN single point with band energies, 4 runs (10 atoms, 48 k-points): from 8 s (bands at 264 k-points) to 24 s (bands at 280 k-points) on 16 vCPUs, summing to 49 s.", "BoltzTraP2, band interpolation and Boltzmann transport (10 atoms, 5 bands, 616 irreducible k-points): 23 s on 4 vCPUs (AMD EPYC).", "Together these used 21 vCPU-minutes."]}}